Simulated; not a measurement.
{"formula": "ZnMnF6", "space_group": "R-3", "property": "infrared spectrum", "method": {"name": "r²SCAN+U (U = 1.7 eV on Mn), from the harmonic vibrations at Γ and the Born charges, with those charges from Berry phases, and with the electronic permittivity in HSE06", "program": "dft", "known_error": "In our tests of r²SCAN on 200 measured infrared and Raman lines of 41 crystals, half of the frequencies were within 1.6% and nine in ten within 7%, soft ones worst, but no intensity was compared with a measurement; none of those tests was on a magnet."}, "notes": ["In our tests HSE06's electronic permittivity was 5% below the measured one in MnO, and 7 to 25% below PBEsol+U's in four oxides.", "By symmetry, the optical modes are 3Ag + 3Eg, seen in Raman spectra alone; and 4Au + 4Eu, seen in infrared spectra alone.", "Only a few kinds of bond are examined in naming a mode's motion, so it may also stretch others.", "The lines are at their harmonic, transverse frequencies. Stability away from Γ wasn't calculated. Intensities are areas, averaged over directions and for a mole of the formula as it's written. A relative one has the largest as 100, and is null where symmetry forbids the line. Brackets give the direction of the field that is absorbed. Only the main shares of the kinetic energy are given.", "The remaining notes are on the crystal's structure and ground state.", "In our tests on five chlorides and bromides, the gap in r²SCAN with a U was up to 1.5 eV too narrow. We have tested no fluoride, whose gap may be several eV too narrow.", "r²SCAN+U can choose the wrong magnetic order, or give one to a crystal that really has none."], "values": {"infrared_active_lines": 8, "strongest_line_cm-1": 592, "its_intensity_km_per_mol": 1417, "total_intensity_km_per_mol": 2820, "highest_polar_longitudinal_frequency_cm-1": 723, "lines": [{"frequency_cm-1": 133, "symmetry": "Eg", "relative_intensity": null, "raman_active": true, "kinetic_energy": "F 100%"}, {"frequency_cm-1": 173, "symmetry": "Au (∥ c)", "relative_intensity": 11, "raman_active": false, "kinetic_energy": "Zn 52%, F 46%"}, {"frequency_cm-1": 179, "symmetry": "Eu (⊥ c)", "relative_intensity": 15, "raman_active": false, "kinetic_energy": "F 50%, Zn 46%"}, {"frequency_cm-1": 211, "symmetry": "Ag", "relative_intensity": null, "raman_active": true, "kinetic_energy": "F 100%"}, {"frequency_cm-1": 228, "symmetry": "Eu (⊥ c)", "relative_intensity": 6, "raman_active": false, "kinetic_energy": "F 75%, Zn 17%"}, {"frequency_cm-1": 281, "symmetry": "Au (∥ c)", "relative_intensity": 4, "raman_active": false, "kinetic_energy": "F 89%"}, {"frequency_cm-1": 304, "symmetry": "Ag", "relative_intensity": null, "raman_active": true, "kinetic_energy": "F 100%"}, {"frequency_cm-1": 317, "symmetry": "Eg", "relative_intensity": null, "raman_active": true, "kinetic_energy": "F 100%"}, {"frequency_cm-1": 354, "symmetry": "Au (∥ c)", "relative_intensity": 0, "raman_active": false, "kinetic_energy": "F 59%, Mn 27%"}, {"frequency_cm-1": 375, "symmetry": "Eu (⊥ c)", "relative_intensity": 8, "raman_active": false, "kinetic_energy": "F 64%, Mn 27%"}, {"frequency_cm-1": 496, "symmetry": "Eg", "relative_intensity": null, "raman_active": true, "kinetic_energy": "F 100%", "motion": "stretches Mn–F"}, {"frequency_cm-1": 592, "symmetry": "Eu (⊥ c)", "relative_intensity": 100, "raman_active": false, "kinetic_energy": "F 62%, Mn 38%", "motion": "stretches Mn–F"}, {"frequency_cm-1": 597, "symmetry": "Au (∥ c)", "relative_intensity": 54, "raman_active": false, "kinetic_energy": "F 58%, Mn 42%", "motion": "stretches Mn–F"}, {"frequency_cm-1": 630, "symmetry": "Ag", "relative_intensity": null, "raman_active": true, "kinetic_energy": "F 100%", "motion": "stretches Mn–F"}]}, "structure": {"cell": {"a": 4.939, "c": 13.283}, "sites": [["Zn", "3a", 0, 0, 0], ["Mn", "3b", 0, 0, 0.5], ["F", "18f", 0.0207, 0.3823, 0.2457]], "relaxed_in": "r²SCAN+U (U = 1.7 eV on Mn)", "starting_structure": "a calculated one from the Materials Project"}, "ground_state": {"method": "r²SCAN+U", "program": "dft", "energy_above_hull_meV_per_atom": 0, "magnetic_order": "ferromagnetic"}, "notes_on_the_results": {"notes": ["The Born charges, as means over directions and each element's atoms, are 2.70 for Zn, 3.87 for Mn and −1.10 for F. A line's dipole needn't follow from the mean Born charges, since their principal values run from −2.21 to −0.50 for F."]}, "run_times": {"this_property": ["r²SCAN+U finite-difference Γ-point phonons with their ground state (8 atoms, 100 k-points, spin-polarised): 44 s on 16 vCPUs (Intel Xeon).", "r²SCAN+U single point with Berry-phase polarisation, 9 runs (8 atoms, 5×5×5 k-mesh, spin-polarised): 10 to 25 s each on 4 vCPUs (Intel Xeon), summing to 3.4 min.", "HSE06 single point (8 atoms, 3×3×3 k-mesh, spin-polarised): 10 s on 16 vCPUs (Intel Xeon).", "HSE06 DFPT permittivity and Born charges with their ground state (8 atoms, 3×3×3 k-mesh, further k-points of its own for the field's response, spin-polarised): 71 s on 16 vCPUs (Intel Xeon).", "Together these used 47 vCPU-minutes."]}}